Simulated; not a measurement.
{"material": "amorphous Si₄₂N₃₅H₂₃ at 2.465 g/cm³", "family": "covalent amorphous films", "design": {"base": "Si", "second": "N", "second_percent": 35, "third": "H", "third_percent": 23, "fourth": null, "fourth_percent": 0, "packing": 94}, "nominal_atomic_percent": {"H": 23.0, "N": 35.0, "Si": 42.0}, "method": "One cell of this glass, which learned potentials quenched from the melt and DFT then relaxed. One cell's values scatter about the glass's. Springs hindered gas molecules from forming while it was hot, and where there is Si they also hinder any O from bonding to C or H. The density is an input. So fast a quench leaves far more dangling bonds than a real film has, and the composition may really crystallise or unmix. VASP then calculated the cells in r²SCAN+rVV10 at one k-point, without spin. A cell counts as relaxed if no force is over 0.15 eV/Å. A learned potential proposes how the ions follow a strain or a field, and directions in which it slides are pinned. That can leave one cell's modulus a fifth too high. The moduli are Voigt's averages, an upper bound. Neighbours are counted within 0.4 Å of the sum of their covalent radii but not across four-membered rings, and their means are over the atoms other than hydrogen. The mean bond length averages each kind of bond's median, and leaves out bonds to hydrogen. The formation energy is from the elements' crystals and molecules, whose runs had their own cutoff and k-meshes, with no correction. The electrons' responses are plain r²SCAN's. The spectrum is of independent electrons on a finer mesh, with the empty bands raised by HSE06's shift. The index is at 633 nm, from ε∞ in a finite field, with that spectrum's dispersion. A defect's absorption can pull a cell's index below √ε∞.", "check_against_measurements": {"summary": "Against measurements on deposited films, at their measured densities, this method's mean error, and its root-mean-square error in a change, were: Young's modulus 15% high and 31% (9 cases, and 4 with no value); index 31% high and 76% (10 cases, and 7 with no value); dielectric constant κ 4% low and 23% (13 cases, and 1 with no value). Over amorphous materials of all sorts, they were 1% high and 2% for 50 bond lengths, and 1% high and 13% for 53 coordination numbers. The index did no better than predicting no change. No formation energy or thermal conductivity was compared.", "properties": {"Young's modulus": {"bar": "missed, with an error in a change of 31%, against a bar of 22% and 143% for predicting no change", "least_change_taken_as_resolved": "37%"}, "dielectric constant κ": {"bar": "missed, with an error in a change of 23%, against a bar of 15% and 40% for predicting no change", "least_change_taken_as_resolved": "27%"}, "mean bond length": {"bar": "missed, with an error in a change of 2.7% among films, against a bar of 2% and 22% for predicting no change", "least_change_taken_as_resolved": "4%"}, "mean coordination number": {"bar": "missed, with an error in a change of 13% (15% among films), against a bar of 10% and 69% for predicting no change", "least_change_taken_as_resolved": "17%"}}, "failed": {"refractive index": "an error in a change of 76%, against a bar of 3.5% and 18% for predicting no change"}}, "atoms_in_the_cell": {"H": 27, "N": 41, "Si": 49}, "density_g_per_cm3": 2.465, "mean_coordination": 3.544, "mean_bond_length_angstrom": 1.86, "formation_energy_ev_per_atom": -0.559, "pressure_gpa": 1.792, "hse06_gap_between_levels_at_gamma_ev": 1.322, "failures": ["It gave no elastic constants. The learned potential, which proposes the ions' moves, kept sliding into other minima.", "It gave no response to a field. Its ε∞ was very uneven or far too large, as a level in the gap can make it, and is left out."], "structure_from_the_learned_potential": {"cubic_cell_side_angstrom": 11.003, "positions_angstrom": {"H": [[7.759, 4.713, 8.176], [3.162, 7.477, 0.233], [4.814, 3.89, 9.6], [7.108, 1.752, 7.055], [1.072, 8.685, 9.948], [5.185, 9.439, 5.864], [9.635, 10.057, 6.839], [9.13, 6.117, 7.214], [10.766, 7.593, 0.38], [3.049, 4.93, 10.587], [0.329, 6.751, 5.175], [10.66, 9.886, 10.529], [7.978, 0.511, 5.268], [9.171, 4.179, 9.464], [7.739, 0.977, 2.539], [1.733, 8.536, 3.153], [8.891, 6.53, 1.423], [5.586, 10.563, 4.061], [4.116, 5.229, 1.977], [6.616, 10.358, 0.094], [1.504, 2.183, 2.17], [5.096, 3.672, 4.355], [5.381, 1.747, 9.15], [5.799, 1.095, 0.201], [2.145, 10.036, 0.736], [3.018, 3.119, 2.684], [1.54, 5.388, 2.411]], "N": [[5.225, 6.422, 9.846], [3.918, 8.131, 0.399], [2.376, 1.838, 6.215], [2.91, 2.042, 8.76], [3.128, 10.838, 4.205], [2.525, 6.902, 8.732], [7.364, 4.365, 2.787], [4.053, 10.61, 10.035], [7.196, 0.148, 2.259], [9.281, 3.201, 0.852], [0.848, 2.903, 1.878], [9.981, 8.214, 4.972], [3.471, 2.22, 0.238], [0.033, 7.936, 7.593], [2.433, 4.497, 7.108], [1.498, 3.746, 4.475], [8.932, 2.061, 3.399], [8.621, 9.18, 0.953], [6.796, 4.367, 8.19], [6.214, 6.751, 1.502], [7.688, 2.159, 9.517], [0.206, 5.849, 5.654], [5.268, 2.0, 2.468], [0.542, 0.972, 4.112], [1.08, 9.888, 5.918], [2.311, 4.494, 10.035], [10.351, 0.695, 1.392], [4.531, 8.246, 3.558], [6.97, 4.508, 10.97], [1.05, 9.291, 3.216], [5.701, 6.126, 4.011], [10.154, 4.636, 3.167], [8.382, 6.031, 4.779], [4.999, 3.159, 7.098], [7.441, 8.4, 3.497], [0.193, 5.249, 8.413], [9.463, 10.242, 3.396], [4.55, 10.386, 1.775], [4.679, 4.548, 1.468], [0.644, 2.099, 10.348], [2.768, 6.259, 4.735]], "Si": [[5.882, 4.657, 6.599], [1.795, 0.957, 7.78], [10.561, 6.344, 7.284], [5.716, 0.61, 1.604], [0.817, 4.231, 2.942], [2.3, 9.829, 7.188], [6.505, 2.53, 8.157], [10.111, 0.791, 3.11], [4.49, 10.352, 6.786], [1.446, 8.258, 8.589], [2.185, 2.823, 10.252], [9.782, 5.042, 4.813], [5.291, 6.936, 6.753], [4.399, 9.941, 3.443], [4.13, 1.291, 9.931], [10.616, 9.085, 6.338], [5.5, 2.248, 4.186], [3.84, 0.99, 5.328], [5.89, 4.884, 9.682], [1.468, 10.506, 4.353], [5.009, 9.644, 8.885], [8.897, 3.6, 2.53], [8.04, 9.743, 2.61], [10.249, 3.778, 8.169], [9.705, 7.748, 1.4], [0.85, 2.315, 5.206], [5.531, 7.52, 0.14], [7.204, 9.067, 10.683], [10.749, 2.238, 0.781], [7.373, 7.951, 7.086], [8.232, 3.44, 10.536], [10.433, 8.793, 3.389], [1.91, 5.312, 8.588], [10.828, 1.686, 8.815], [6.347, 5.018, 1.535], [7.897, 1.943, 4.873], [8.677, 0.687, 9.335], [1.92, 5.1, 5.498], [4.251, 7.351, 8.687], [7.415, 9.773, 8.529], [8.282, 7.758, 4.984], [4.267, 6.921, 4.72], [9.62, 3.109, 6.057], [3.571, 9.796, 0.506], [4.083, 2.964, 1.714], [3.315, 3.042, 7.261], [6.961, 5.067, 4.452], [6.024, 7.485, 3.044], [9.596, 10.617, 0.248]]}}, "structure_relaxed_by_dft": {"cubic_cell_side_angstrom": 11.003, "positions_angstrom": {"H": [[7.769, 4.676, 8.25], [3.163, 7.393, 0.42], [4.802, 3.787, 9.613], [7.533, 2.295, 6.888], [1.076, 8.605, 9.994], [5.1, 9.331, 5.972], [9.651, 10.098, 6.921], [9.079, 6.06, 7.26], [10.988, 7.582, 0.583], [3.121, 4.941, 10.511], [0.326, 6.794, 5.21], [10.826, 9.958, 10.481], [7.893, 0.555, 5.292], [9.119, 4.375, 9.572], [7.739, 0.942, 2.431], [1.738, 8.556, 3.217], [8.951, 6.559, 1.385], [5.59, 10.599, 4.102], [4.094, 5.236, 2.002], [6.49, 10.274, 0.064], [1.5, 2.206, 2.188], [5.018, 3.645, 4.314], [5.322, 1.514, 9.291], [5.649, 1.03, 0.172], [2.012, 9.811, 1.04], [3.036, 3.093, 2.76], [1.582, 5.429, 2.379]], "N": [[5.127, 6.332, 9.808], [3.893, 8.1, 0.411], [2.422, 1.819, 6.233], [2.892, 2.06, 8.78], [3.14, 10.81, 4.299], [2.467, 6.878, 8.645], [7.371, 4.387, 2.791], [3.677, 10.582, 10.139], [7.199, 0.101, 2.172], [9.295, 3.228, 0.847], [0.861, 2.926, 1.866], [9.94, 8.239, 5.034], [3.41, 2.24, 0.284], [0.004, 7.903, 7.624], [2.552, 4.53, 7.096], [1.502, 3.788, 4.457], [8.905, 2.042, 3.319], [8.884, 9.213, 1.025], [6.808, 4.319, 8.221], [6.209, 6.795, 1.433], [7.756, 2.145, 9.579], [0.205, 5.875, 5.655], [5.281, 1.981, 2.436], [0.56, 1.004, 4.149], [1.072, 9.877, 5.969], [2.328, 4.524, 10.025], [10.406, 0.703, 1.39], [4.561, 8.254, 3.571], [6.94, 4.486, 10.985], [1.049, 9.303, 3.304], [5.719, 6.133, 3.976], [10.165, 4.683, 3.108], [8.377, 6.032, 4.814], [5.034, 3.093, 7.066], [7.478, 8.395, 3.44], [0.207, 5.136, 8.358], [9.476, 10.266, 3.452], [4.49, 10.372, 1.823], [4.675, 4.555, 1.514], [0.594, 2.195, 10.306], [2.795, 6.282, 4.738]], "Si": [[5.928, 4.585, 6.645], [1.807, 0.949, 7.809], [10.518, 6.296, 7.328], [5.688, 0.56, 1.59], [0.835, 4.272, 2.912], [2.308, 9.829, 7.222], [6.692, 2.304, 8.105], [10.139, 0.793, 3.115], [4.549, 10.34, 6.897], [1.407, 8.24, 8.607], [2.156, 2.863, 10.268], [9.81, 5.072, 4.762], [5.381, 6.947, 6.746], [4.402, 9.942, 3.496], [4.054, 1.239, 10.027], [10.589, 9.091, 6.4], [5.483, 2.231, 4.163], [3.866, 0.969, 5.389], [5.858, 4.799, 9.685], [1.464, 10.538, 4.416], [4.654, 9.539, 9.072], [8.904, 3.608, 2.494], [8.125, 9.731, 2.532], [10.859, 3.537, 7.587], [9.797, 7.763, 1.455], [0.784, 2.413, 5.268], [5.502, 7.499, 0.036], [6.762, 9.207, 10.079], [10.744, 2.262, 0.773], [7.438, 8.127, 7.156], [8.306, 3.541, 10.487], [10.435, 8.798, 3.467], [1.905, 5.286, 8.554], [10.814, 1.645, 8.799], [6.346, 5.037, 1.521], [7.835, 1.955, 4.771], [8.746, 0.682, 9.416], [1.946, 5.113, 5.494], [4.169, 7.26, 8.625], [7.21, 10.388, 8.073], [8.234, 7.777, 4.991], [4.306, 6.932, 4.735], [9.565, 3.074, 5.851], [3.423, 9.732, 0.644], [4.068, 2.966, 1.739], [3.352, 3.026, 7.277], [6.961, 5.065, 4.443], [6.049, 7.497, 3.0], [9.709, 10.556, 0.256]]}}, "run_times": ["melt and quenches on learned NEPs in LAMMPS, and an anneal on PET-MAD-S 1.6, 6 runs (117 to 118 atoms): 6,248 to 6,514 s each on 4 vCPUs (AMD EPYC).", "r²SCAN+rVV10 relaxation in VASP, 6 runs (117 to 118 atoms): 460 to 1,961 s each on 16 vCPUs (AMD EPYC, Intel Xeon).", "r²SCAN response to a field in VASP, 4 runs (117 to 118 atoms): 1,190 to 2,591 s each on 16 vCPUs (AMD EPYC).", "r²SCAN+rVV10 force constants in VASP, 4 runs (117 to 118 atoms): 735 to 1,299 s each on 16 vCPUs (AMD EPYC).", "r²SCAN+rVV10 elastic constants in VASP, 5 runs (117 to 118 atoms): 736 to 1,708 s each on 16 vCPUs (AMD EPYC).", "HSE06 levels in VASP, 4 runs (117 to 118 atoms): 115 to 159 s each on 16 vCPUs (AMD EPYC, Intel Xeon).", "r²SCAN optical spectrum in VASP, 4 runs (117 to 118 atoms): 340 to 727 s each on 16 vCPUs (AMD EPYC, Intel Xeon).", "r²SCAN+rVV10 elastic constants in VASP, with no result: 473 s on 16 vCPUs (AMD EPYC)."]}